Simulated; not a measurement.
{"formula": "Ba2HOAt", "space_group": "C2/m", "property": "refractive index and optical absorption", "method": {"name": "r²SCAN with spin–orbit coupling, by independent particles, with the shift that would give HSE06's gap without the coupling, and without excitons, local fields or phonons", "program": "dft", "known_error": "In our tests it missed 15 measured gaps of compounds of Tl, Pb or Bi by 0.4 eV on average, mostly too low, and eight refractive indices were 4% too high."}, "notes": ["Each transition is smeared by 0.1 eV, which limits how well an onset is placed.", "The remaining notes are on the crystal's structure and ground state.", "Nearly all the compounds of At from which the hull is built are copies of like elements' compounds, so a missing competing phase is likelier than usual.", "Spin–orbit coupling, left out unless a result names it, is strong in At. In our r²SCAN tests it raised four astatides' formation energies by 0.2 eV per At atom, lowered KAtF₄'s by as much, and narrowed the astatides' gaps by up to 0.9 eV.", "The gap in r²SCAN+rVV10 is typically 20 to 30% too narrow, by our tests.", "With spin–orbit coupling a gap in r²SCAN+rVV10 is usually too narrow, so it needn't be nearer the real one than the gap without."], "structure": {"cell": {"a": 14.202, "b": 4.369, "c": 10.648, "beta": 118.87}, "sites": [["Ba", "4i", 0.0378, 0, 0.3017], ["Ba", "4i", 0.3514, 0, 0.9447], ["O", "4i", 0.4672, 0, 0.8248], ["H", "4i", 0.1511, 0, 0.9292], ["At", "4i", 0.3297, 0, 0.3625]], "relaxed_in": "r²SCAN+rVV10", "starting_structure": "a guess, made by putting other elements into another crystal's structure, with its cell estimated from like compounds, by learned potentials and a fit to DFT's volumes"}, "values": {"refractive_index_at_long_wavelengths": 2.01, "electronic_permittivity": 4.05, "refractive_index_at_589_nm": 2.09, "refractive_index_at_589_nm_by_polarisation": {"at 21° from a": 2.06, "at 49° from c": 2.1, "along b": 2.1}, "birefringence_at_long_wavelengths": 0.033, "birefringence_at_589_nm": 0.039, "abbe_number": 18, "onset_of_direct_absorption_at_1_per_μm_eV": 3.85, "onset_above_band_gap_eV": 0.05, "onset_of_direct_absorption_at_10_per_μm_eV": 4.25, "direct_absorption_at_589_nm_per_μm": 0, "efficiency_of_an_ideal_solar_cell_0.5_μm_thick_by_direct_absorption_percent": 0.2}, "ground_state": {"method": "r²SCAN+rVV10", "program": "dft", "energy_above_hull_meV_per_atom": 0, "magnetic_order": "none"}, "notes_on_the_results": {"notes": ["Every transition is moved up by 0.54 eV, which without the coupling would make the least direct gap 4.23 eV, as in HSE06. The coupling narrows r²SCAN's least direct gap by 0.43 eV, to 3.25 eV, which the shift makes 3.79 eV. The band gap is taken as 3.79 eV too, since the change in r²SCAN's would leave the one in HSE06 at 3.90 eV, above that direct gap.", "Some polarisation reaches 1 per μm at 3.82 eV, and at 3.97 eV all of them do, a spread of 0.15 eV. The first polarisation lies perpendicular to the ab plane and the last at 16° from a, 72° apart.", "Up to 11 eV, the mean ε₂, smoothed by 0.1 eV, has a peak of 5.8 at 5.8 eV.", "Without the coupling, by the same functional and shift, absorption would reach 1 per μm at 4.23 eV, which is 0.11 eV above its band gap of 4.12 eV; the spread between polarisations would be 0.08 eV; the index at 589 nm would be 2.06; the Abbe number would be 21.0; a film's efficiency would be 0.0%.", "HSE06's own gap with the coupling is 3.65 eV, where this spectrum takes 3.79."]}, "run_times": {"this_property": ["r²SCAN single point, 2 runs (10 atoms): 10 s (36 k-points) and 27 s (144 k-points) on 4 vCPUs (Intel Xeon).", "r²SCAN single point with band energies (10 atoms, 36 k-points, bands at 86 k-points): 11 s on 16 vCPUs (Intel Xeon).", "r²SCAN single point with band energies, 2 runs (10 atoms, 36 k-points): 15 s (bands at 30 k-points) and 25 s (bands at 42 k-points) on 4 vCPUs (Intel Xeon).", "HSE06 single point with band energies (10 atoms, 24 k-points, bands at 6 k-points): 33 s on 16 vCPUs (Intel Xeon).", "r²SCAN+SOC single point with band energies (10 atoms, 36 k-points, with a search for the band edges over many further k-points): 3.0 min on 16 vCPUs (Intel Xeon).", "r²SCAN+SOC single point with independent-particle optics (10 atoms, 54 k-points, 1,458-point k-mesh for the optics, 144 empty bands): 40 min on 32 vCPUs (Intel Xeon).", "r²SCAN single point with independent-particle optics (10 atoms, 54 k-points, 1,458-point k-mesh for the optics, 72 empty bands): 3.3 min on 16 vCPUs (Intel Xeon).", "r²SCAN single point with independent-particle optics (10 atoms, 81 k-points, 72 empty bands, k·p interpolation between the k-points): 11 min on 4 vCPUs (Intel Xeon).", "Together these used 24 vCPU-hours."]}}